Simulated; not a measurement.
{"formula": "Sc2Ni3Zn2", "space_group": "R-3m", "property": "relaxed structure and formation energy", "method": {"name": "r²SCAN", "program": "dft", "known_error": "On alloys and other crystals with few anions or none in our tests, it missed measured formation enthalpies by 0.05 eV per atom and volumes by 1.5% on average. Its competing phases and elements may have used any of our builds. Put on one zero, their energies agreed within 0.13 meV per atom in nine of ten, but about one magnetic run in fifty ended in another state."}, "notes": ["A learned potential took the relaxation's first steps, and DFT finished it. No distortion of lower symmetry was looked for, except any that an order of spins or orbitals brings, so the crystal may be unstable against one.", "The hull is built from a list of measured and predicted phases of these elements, in the same method. Most of those were relaxed by a learned potential and then loosely by DFT, which in a few left the potential's cell as it was.", "In our tests the cohesive energies of 22 transition metals missed by 0.4 eV per atom on average, and a compound carries its elements' errors in proportion.", "The states at the Fermi level are averaged over about 0.1 eV.", "A label such as Ni1 counts that element's sites, in the structure's order.", "The formation energy is relative to hcp Sc (ferromagnetic in r²SCAN, unlike the real metal; the moments lower that metal by about 40 meV per Sc atom), ferromagnetic fcc Ni and hcp Zn.", "Our list of phases has no other structure of this formula, so none was compared."], "values": {"formation_energy_eV_per_atom": -0.369, "energy_above_hull_meV_per_atom": 91, "cohesive_energy_eV_per_atom": 3.93, "band_gap_eV": 0.0, "states_at_fermi_level_per_eV_per_atom": 0.49, "unenhanced_sommerfeld_coefficient_mJ_per_K2_per_mol_of_atoms": 1.16, "density_g_per_cm3": 6.42, "volume_Å3_per_atom": 14.67, "magnetic_order": "none", "dimensions_of_bonding": 3, "is_polar": false, "nearest_neighbours_Å": {"Ni–Zn": 2.36, "Sc–Ni": 2.52}, "neighbours": {"Sc": "7 Ni (3 at 2.52, 1 at 2.59 and 3 at 2.74 Å) and 3 Zn at 2.85 Å", "Ni1": "2 Zn at 2.50 Å, 6 Sc at 2.74 Å and 6 Ni at 2.90 Å", "Ni2": "4 Zn (1 at 2.36 and 3 at 2.70 Å), 4 Sc (3 at 2.52 and 1 at 2.59 Å) and 3 Ni at 2.90 Å", "Zn": "5 Ni (1 at 2.36, 1 at 2.50 and 3 at 2.70 Å), 3 Zn at 2.83 Å and 3 Sc at 2.85 Å"}, "shortest_distances_of_other_pairs_Å": {"Sc–Sc": 3.35}, "lowest_mixture_of_other_formulas": [{"formula": "Sc3Ni6Zn2", "space_group": "Im-3m", "share_of_atoms": 0.449, "formation_energy_eV_per_atom": -0.463, "structure_is_from": "Alexandria"}, {"formula": "ScNiZn", "space_group": "Cmcm", "share_of_atoms": 0.429, "formation_energy_eV_per_atom": -0.48, "structure_is_by_analogy": true}, {"formula": "ScNi2Zn3", "space_group": "Imm2", "share_of_atoms": 0.122, "formation_energy_eV_per_atom": -0.379, "structure_is_from": "our own calculations"}], "energy_above_that_mixture_meV_per_atom": 91}, "structure": {"cell": {"a": 4.329, "c": 18.981}, "sites": [["Sc", "6c", 0, 0, 0.3922], ["Ni", "3a", 0, 0, 0], ["Ni", "6c", 0, 0, 0.256], ["Zn", "6c", 0, 0, 0.1315]], "relaxed_in": "r²SCAN", "before_relaxation": {"source": "a calculated one from the Alexandria database", "space_group": "R-3m", "cell": {"a": 4.371, "c": 19.279}, "sites": [["Sc", "6c", 0, 0, 0.3913], ["Ni", "3a", 0, 0, 0], ["Ni", "6c", 0, 0, 0.256], ["Zn", "6c", 0, 0, 0.1311]]}}, "notes_on_the_results": {"notes": ["No lower state came from starting with parallel or opposed spins."]}, "run_times": {"relaxation_and_ground_state": ["The learned potential PET-OMat, first guess at the structure, which DFT may not use (7 atoms): 8 s on 4 vCPUs (AMD EPYC).", "r²SCAN single point, 9 runs: from 4 s (7 atoms, 320 k-points, light settings) to 12 s (14 atoms, 169 k-points, spin-polarised, light settings) on 4 vCPUs (AMD EPYC), summing to 62 s.", "r²SCAN single point, 2 runs (14 atoms, spin-polarised, light settings): 9 s (160 k-points) and 10 s (196 k-points) on 16 vCPUs (AMD EPYC).", "r²SCAN relaxation (7 atoms, 392 k-points, 6 steps): 9 s on 4 vCPUs (AMD EPYC).", "r²SCAN single point with band energies (7 atoms, 500 k-points, bands at 213 k-points): 11 s on 4 vCPUs (AMD EPYC).", "Together these used 11 vCPU-minutes."]}}